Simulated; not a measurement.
{"formula": "CdZnTe2", "space_group": "P-4m2", "property": "core-level shift in X-ray photoemission", "of": {"line": "Cd 3d", "reference": "cadmium, in space group 194"}, "method": {"name": "r²SCAN without spin–orbit coupling, with a core electron taken out of one atom in a supercell of 32 atoms, and the valence electrons relaxed (ΔSCF). Our own script subtracts the reference crystal's result", "program": "VASP 6.6.1, with our DFT code and pydefect 0.10.1 for a charged supercell's images", "known_error": "In our tests on 31 lines of mostly covalent crystals with a gap and no oxygen or halogen, it missed the measured shifts by 0.3 eV on average, usually too high, and by about 0.9 in diamond, AlN and ZnS, while in ionic oxides most shifts were about 1 eV too high."}, "notes": ["The hole leaves the supercell charged. The screening part includes a correction of +0.27 eV for its periodic images, with the electrons' permittivity of 7.7 that our DFT code gives in r²SCAN.", "Counted from the valence band's top, as the known error's measurements of such crystals are too, a shift tells as much of that top as of the atom's charge. Counted from the Fermi level, as most spectra are, the line would lie higher by up to that top's real distance from the conduction band. The top is r²SCAN's, whose error differs between kinds of state, so a small shift between two crystals with unlike tops may be the functional's.", "If the valence band's top is mainly of the p states of Te, spin–orbit coupling would raise it, and the shift with it, by tenths of an eV.", "A positive shift is a higher binding energy than the reference's. The initial-state part is from the level's depth in the ground state, and the screening part is positive where the hole is screened less well than in the reference. Satellites, vibrations and surfaces are left out.", "The level's depth is from the crystal's own cell, and the screening part from two runs of the supercell with the same settings, with the hole and without. There the hole's atom is a species of its own, and the others may have softer PAW files.", "The reference was calculated at its measured structure.", "The remaining notes are on the crystal's structure and ground state.", "The gap in r²SCAN+rVV10 is typically 20 to 30% too narrow, by our tests.", "With spin–orbit coupling a gap in r²SCAN+rVV10 is usually too narrow, so it needn't be nearer the real one than the gap without."], "values": {"binding_energy_from_the_valence_band_top_eV": 404.7, "binding_energy_shift_eV": -0.5, "initial_state_part_eV": -1.27, "screening_part_eV": 0.77, "counted_from": "the valence band's top", "reference_counted_from": "the Fermi level"}, "structure": {"cell": {"a": 4.436, "c": 6.346}, "sites": [["Cd", "1a", 0, 0, 0], ["Zn", "1c", 0.5, 0.5, 0.5], ["Te", "2g", 0, 0.5, 0.2705]], "relaxed_in": "r²SCAN+rVV10", "starting_structure": "an ordered model of a disordered alloy, made by putting other elements into a structure from the Materials Project or the Crystallography Open Database and relaxing it with the learned potential PET-OMat"}, "ground_state": {"method": "r²SCAN+rVV10", "program": "our DFT code", "energy_above_hull_meV_per_atom": 12, "magnetic_order": "none"}, "notes_on_the_results": {"notes": ["The remaining notes are on the crystal's structure and ground state.", "Another structure of this formula, one from the Materials Project in space group I-42d, lies 8 meV per atom below the crystal."]}, "run_times": {"this_property": ["Our DFT code, r²SCAN DFPT permittivity and Born charges with their ground state (4 atoms, 150 k-points, 486-point k-mesh for the density and further k-points of its own for the field's response): 43 s on 4 vCPUs (AMD EPYC).", "pydefect, image-charge correction: 2 s on 4 vCPUs (AMD EPYC).", "Its runs, timed or not, include those on its reference."]}}